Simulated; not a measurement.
{"formula": "BeTe", "space_group": "F-43m", "property": "the electronic and static permittivities, Born charges and optical vibrations at Γ", "method": {"name": "the dielectric response, starting from the crystal as relaxed in r²SCAN+rVV10", "program": "our DFT code", "run_in": "r²SCAN+rVV10", "as_run": ["Our DFT code calculated the response to a field by perturbation theory in r²SCAN, and the vibrations at Γ from displacements in r²SCAN+rVV10, for the relaxed crystal."], "by_quantity": ["birefringence: r²SCAN, of the electrons alone, at long wavelengths; in size", "electronic permittivity: r²SCAN", "refractive index: r²SCAN, of the electrons alone, at long wavelengths"], "in_general": "Perturbation theory gives the electronic permittivity and, except in most magnets, the Born charges. Where it can't take the ground state's functional, another stands in. Harmonic vibrations give the ions' part. Against measurements, r²SCAN's electronic permittivity was typically 5% off (HSE06's 2%), at worst 31% high or 66% low, and the top frequency 3%. Across 120 crystals, r²SCAN's static permittivity was typically 4% off below 20, and 21% above. Our DFT code gives the electrons' response and force constants. A repeat uses VASP. Our own scripts take slopes where runs give only forces or Berry phases, impose symmetry and sum rules, find the modes, and apply Gonze and Lee's formulas."}, "notes": ["Our DFT code calculated the response to a field by perturbation theory in r²SCAN, and the vibrations at Γ from displacements in r²SCAN+rVV10, for the relaxed crystal."], "values": {"electronic_permittivity": "6.9 (in r²SCAN)", "static_permittivity": 8.1, "refractive_index": "2.627 (in r²SCAN)", "birefringence": "0 (in r²SCAN)", "lowest_optical_vibration_at_Γ_in_cm⁻¹": 462, "highest_vibration_at_Γ_without_the_longitudinal_shift_in_cm⁻¹": 462, "highest_vibration_at_Γ_with_the_longitudinal_shift_in_cm⁻¹": 502}, "structure": {"cell": {"a": 5.638}, "sites": [["Be", "4a", 0, 0, 0], ["Te", "4c", 0.25, 0.25, 0.25]], "relaxed_in": "r²SCAN+rVV10", "starting_structure": "a calculated one from the Materials Project"}, "notes_on_the_results": {"notes": ["Electronic permittivity ε∞, with the ions held: 6.90. Well below the gap and above the vibrations, the mean gives a refractive index of 2.627.", "Born charges in e, as means over directions: Be +1.42, Te −1.42.", "Static permittivity, with the ions free and the cell held: 8.14. The ions' part comes from the vibration at 462 cm⁻¹, whose kinetic energy is 93% Be.", "Optical vibrations at Γ, without the longitudinal shift, in cm⁻¹: 462* (×3). Those marked * are infrared-active. With the field that a long polar wave brings, the highest frequency in any direction is 502 cm⁻¹."]}, "run_times": {"this_calculation": ["Our DFT code, r²SCAN+rVV10 finite-difference Γ-point phonons with their ground state (2 atoms, 6×6×6 k-mesh): 13 s on 4 vCPUs (Intel Xeon).", "Our DFT code, r²SCAN DFPT permittivity and Born charges with their ground state (2 atoms, 6×6×6 k-mesh, 6×6×6 k-mesh for the field's response in a reduced basis): 13 s on 4 vCPUs (Intel Xeon).", "Together these used 1.7 vCPU-minutes."]}}